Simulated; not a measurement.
{"material": "amorphous Zr₀.₆Al₀.₄O₁.₃₁N₀.₃₃ on GaN", "family": "amorphous insulators on GaN and silicon carbide", "design": {"channel": "GaN", "host": "Zr", "guest": "Al", "share": 0.4, "nitrogen": 0.2}, "what": "one cell of amorphous Zr₀.₆Al₀.₄O₁.₃₁N₀.₃₃", "formula": "Al17Zr25N13O56", "method": "Quenched from the melt with the learned potential PET-MAD, which also gave the vibrations, and relaxed with its cell in r²SCAN (our DFT code). The gap with vibrations is from one snapshot, so its difference from the gap at rest is noisy. A gap is at Γ. It passes over one filled level for every 20 anions, and up to as many empty ones that are spread over fewer than ten atoms. The optical permittivity is from r²SCAN in VASP.", "check_against_measurements": {"summary": "Barriers for holes were compared with 18 photoemission values from three groups, mostly of simple oxides on GaN. A change of insulator within one group's values was 0.63 eV off, against 1.03 eV for predicting no change, but among the metal oxides alone it was hardly better than predicting no change. Barriers for electrons failed the same check (1.6 eV off, no better than no change), and oxynitrides, the interface's own dipole and the other properties are unchecked.", "properties": {"barrier for holes": {"bar": "missed, with an error in a change of 0.63 eV, where 0.5 was allowed and predicting no change gives 1.03", "least_change_taken_as_resolved": "0.65 eV"}}, "failed": {"barrier for electrons": "an error in a change of 1.63 eV, against a bar of 0.50 and 1.60 for predicting no change"}}, "known_limit": "Against 12 measured cases on GaN and SiC, ten of this method's conduction edges were within about 0.8 eV, as often high as low. MgO's was about 3 eV too low, and that of an oxide of Al and Ti 1.5 eV too high. So a change in the barrier for electrons between insulators was no better than predicting none.", "caveats": ["By our own rule, a cell is partly crystallised if its cations' strongest Bragg peak is over half a perfect crystal's. Glassy ones have 0.15 to 0.4 of it, and some lie between.", "The hybrid's gaps of these glasses can miss those of real films by about 2 eV either way. Silica's is 9.9 eV against a measured 8.9 (Afanas'ev and Stesmans, 2000), and MgO's barriers on GaN are 2.3 eV for holes and 0.1 for electrons, against a measured 1.2 and 2.8 (Supardan and colleagues, 2019)."], "quench_ps": 14.1, "partly_crystallised": false, "density_g_cm3": 4.617, "optical_permittivity_zz": 4.478, "gap_ev": {"r2scan": 3.125, "hse06": 3.991, "dielectric_dependent_pbe0": 4.528, "dielectric_dependent_pbe0_with_vibrations": 4.227}, "cations": {"Al": {"anions_around": 4.471, "median_bond_angstrom": 1.827}, "Zr": {"anions_around": 6.12, "median_bond_angstrom": 2.162}}, "largest_force_left_ev_angstrom": 0.041, "structure_from_learned_potential": {"lattice_angstrom": [[11.105, 0.0, 0.0], [0.0, 11.105, 0.0], [0.0, 0.0, 11.105]], "sites_fractional": [["O", 0.6878, 0.9147, 0.4613], ["O", 0.3834, 0.6017, 0.9149], ["O", 0.7017, 0.5691, 0.751], ["Zr", 0.3582, 0.8317, 0.4854], ["O", 0.0841, 0.4574, 0.4958], ["Zr", 0.3157, 0.2235, 0.7704], ["Zr", 0.9892, 0.6402, 0.831], ["O", 0.9525, 0.1969, 0.6026], ["Zr", 0.462, 0.355, 0.264], ["O", 0.5606, 0.9368, 0.892], ["O", 0.6531, 0.3377, 0.2372], ["O", 0.3261, 0.3448, 0.4062], ["N", 0.4685, 0.3054, 0.8395], ["N", 0.7088, 0.3185, 0.6861], ["O", 0.3069, 0.536, 0.5424], ["Zr", 0.7759, 0.8935, 0.6605], ["Al", 0.9739, 0.6168, 0.269], ["Zr", 0.2027, 0.9951, 0.9261], ["O", 0.7936, 0.1121, 0.3807], ["Zr", 0.6916, 0.0054, 0.9864], ["O", 0.0907, 0.1638, 0.1414], ["Al", 0.4215, 0.4212, 0.5221], ["Al", 0.0512, 0.3525, 0.1965], ["Zr", 0.0861, 0.3385, 0.6282], ["O", 0.3007, 0.0127, 0.0922], ["N", 0.7628, 0.5711, 0.5253], ["O", 0.3167, 0.8472, 0.8788], ["O", 0.0393, 0.6602, 0.6425], ["Al", 0.0129, 0.8582, 0.0828], ["O", 0.3344, 0.0419, 0.7774], ["N", 0.5144, 0.1631, 0.3566], ["O", 0.1784, 0.65, 0.8459], ["Al", 0.2692, 0.7229, 0.965], ["O", 0.821, 0.1142, 0.1071], ["N", 0.4383, 0.9883, 0.5562], ["O", 0.0422, 0.9329, 0.2398], ["Zr", 0.4445, 0.8973, 0.7602], ["N", 0.9524, 0.254, 0.8927], ["Al", 0.2315, 0.2194, 0.0806], ["N", 0.2039, 0.3959, 0.7621], ["O", 0.8261, 0.5616, 0.2496], ["Al", 0.5508, 0.341, 0.7034], ["N", 0.9252, 0.8886, 0.5404], ["O", 0.9325, 0.4577, 0.6715], ["O", 0.6966, 0.1702, 0.8978], ["Zr", 0.2484, 0.8578, 0.221], ["Zr", 0.2294, 0.5385, 0.3728], ["Al", 0.046, 0.7754, 0.5357], ["Al", 0.8887, 0.3938, 0.9761], ["O", 0.4932, 0.4923, 0.6604], ["O", 0.7852, 0.8097, 0.2772], ["O", 0.3854, 0.7382, 0.6633], ["Zr", 0.5969, 0.6441, 0.6031], ["O", 0.6012, 0.6696, 0.2147], ["Al", 0.7754, 0.4609, 0.6558], ["Zr", 0.7746, 0.7019, 0.1149], ["O", 0.9654, 0.7215, 0.1554], ["O", 0.8208, 0.998, 0.8202], ["O", 0.496, 0.4188, 0.0875], ["O", 0.3684, 0.5186, 0.2539], ["O", 0.7096, 0.072, 0.6418], ["O", 0.3553, 0.2322, 0.1763], ["O", 0.8346, 0.3453, 0.4296], ["O", 0.015, 0.4759, 0.9154], ["Zr", 0.7272, 0.4645, 0.3672], ["Al", 0.9641, 0.147, 0.0299], ["O", 0.5448, 0.4484, 0.4216], ["O", 0.6191, 0.6482, 0.9959], ["N", 0.421, 0.884, 0.2991], ["O", 0.4496, 0.2726, 0.5959], ["O", 0.6166, 0.8046, 0.6832], ["Zr", 0.3328, 0.1598, 0.4616], ["O", 0.9139, 0.3449, 0.1226], ["Al", 0.1136, 0.3448, 0.9112], ["Zr", 0.699, 0.1628, 0.2299], ["O", 0.5659, 0.1475, 0.0858], ["O", 0.7273, 0.4096, 0.949], ["Zr", 0.0875, 0.0317, 0.5926], ["O", 0.8444, 0.6068, 0.964], ["O", 0.1708, 0.8259, 0.0566], ["O", 0.6234, 0.9813, 0.2083], ["Zr", 0.8171, 0.1903, 0.7611], ["Zr", 0.4702, 0.599, 0.093], ["O", 0.0089, 0.0669, 0.421], ["N", 0.2135, 0.1899, 0.9201], ["Al", 0.9516, 0.9099, 0.8565], ["N", 0.2532, 0.0506, 0.3396], ["Zr", 0.3074, 0.5672, 0.7482], ["O", 0.3451, 0.7247, 0.1122], ["O", 0.0429, 0.2581, 0.3314], ["O", 0.2397, 0.7235, 0.3579], ["O", 0.162, 0.3645, 0.0715], ["O", 0.1754, 0.8702, 0.5421], ["Zr", 0.8737, 0.9357, 0.3726], ["Al", 0.9225, 0.2127, 0.4338], ["Zr", 0.5817, 0.2959, 0.9748], ["Al", 0.098, 0.0943, 0.2879], ["O", 0.7917, 0.8622, 0.0355], ["Al", 0.7074, 0.5617, 0.9037], ["O", 0.0847, 0.5028, 0.2577], ["Zr", 0.5978, 0.8197, 0.3173], ["O", 0.005, 0.7794, 0.9336], ["O", 0.0713, 0.9705, 0.7586], ["O", 0.5165, 0.7263, 0.4592], ["Zr", 0.597, 0.0682, 0.5029], ["Al", 0.9603, 0.5585, 0.5414], ["O", 0.8733, 0.7855, 0.7622], ["N", 0.2016, 0.1831, 0.6006], ["Zr", 0.4387, 0.056, 0.2112], ["N", 0.0176, 0.9976, 0.9861], ["O", 0.9989, 0.6686, 0.4194]]}, "structure_after_r2scan": {"lattice_angstrom": [[11.059, -0.035, 0.112], [-0.035, 11.184, 0.101], [0.112, 0.101, 11.103]], "sites_fractional": [["O", 0.687, 0.9167, 0.459], ["O", 0.3844, 0.6008, 0.9144], ["O", 0.7049, 0.5677, 0.7514], ["Zr", 0.3566, 0.8276, 0.4885], ["O", 0.0845, 0.4612, 0.4937], ["Zr", 0.3147, 0.2238, 0.7714], ["Zr", 0.9896, 0.6429, 0.8347], ["O", 0.9536, 0.1943, 0.6005], ["Zr", 0.4622, 0.3531, 0.2621], ["O", 0.5659, 0.9395, 0.8854], ["O", 0.6548, 0.3376, 0.2373], ["O", 0.326, 0.3456, 0.4084], ["N", 0.4649, 0.3078, 0.8408], ["N", 0.706, 0.3169, 0.6885], ["O", 0.3081, 0.535, 0.5417], ["Zr", 0.7744, 0.8956, 0.669], ["Al", 0.9714, 0.6205, 0.2713], ["Zr", 0.2078, 0.9942, 0.9292], ["O", 0.7928, 0.1132, 0.3789], ["Zr", 0.6875, 0.0064, 0.9911], ["O", 0.0896, 0.1581, 0.1403], ["Al", 0.4216, 0.4218, 0.5209], ["Al", 0.0465, 0.3603, 0.199], ["Zr", 0.0874, 0.3383, 0.6244], ["O", 0.3063, 0.0064, 0.0928], ["N", 0.766, 0.5652, 0.525], ["O", 0.3198, 0.846, 0.879], ["O", 0.0316, 0.659, 0.6434], ["Al", 0.0178, 0.8567, 0.0833], ["O", 0.3415, 0.0449, 0.7825], ["N", 0.5149, 0.1637, 0.3566], ["O", 0.1798, 0.6481, 0.8472], ["Al", 0.2702, 0.7208, 0.9646], ["O", 0.8217, 0.1126, 0.1044], ["N", 0.4376, 0.9842, 0.5582], ["O", 0.0528, 0.9284, 0.24], ["Zr", 0.4469, 0.8978, 0.7583], ["N", 0.9524, 0.2516, 0.8967], ["Al", 0.2276, 0.2252, 0.0809], ["N", 0.2015, 0.3947, 0.7596], ["O", 0.8231, 0.5661, 0.2523], ["Al", 0.548, 0.3414, 0.7028], ["N", 0.9206, 0.8887, 0.5429], ["O", 0.9326, 0.449, 0.6685], ["O", 0.6952, 0.1702, 0.899], ["Zr", 0.2487, 0.8538, 0.2206], ["Zr", 0.2305, 0.5368, 0.3727], ["Al", 0.0409, 0.7756, 0.5363], ["Al", 0.8876, 0.3866, 0.9799], ["O", 0.4955, 0.4921, 0.6572], ["O", 0.7845, 0.8144, 0.2753], ["O", 0.3815, 0.7373, 0.6644], ["Zr", 0.6027, 0.6417, 0.6008], ["O", 0.5982, 0.6758, 0.2113], ["Al", 0.7757, 0.4579, 0.6588], ["Zr", 0.7728, 0.7045, 0.1139], ["O", 0.9643, 0.723, 0.155], ["O", 0.8255, 0.003, 0.82], ["O", 0.4997, 0.4195, 0.0864], ["O", 0.3687, 0.5156, 0.2514], ["O", 0.7071, 0.0725, 0.6433], ["O", 0.3509, 0.2336, 0.176], ["O", 0.8372, 0.3421, 0.4269], ["O", 0.009, 0.4748, 0.9139], ["Zr", 0.7284, 0.4595, 0.3666], ["Al", 0.9675, 0.1401, 0.0285], ["O", 0.5447, 0.4468, 0.4173], ["O", 0.6197, 0.6484, 0.9939], ["N", 0.4195, 0.8838, 0.3005], ["O", 0.4473, 0.2754, 0.5979], ["O", 0.6179, 0.7997, 0.6822], ["Zr", 0.3333, 0.1604, 0.4624], ["O", 0.9076, 0.3504, 0.1307], ["Al", 0.11, 0.3454, 0.9085], ["Zr", 0.7007, 0.1658, 0.2284], ["O", 0.5645, 0.1546, 0.0889], ["O", 0.7302, 0.4122, 0.9492], ["Zr", 0.087, 0.031, 0.5912], ["O", 0.8445, 0.6153, 0.9643], ["O", 0.1745, 0.8251, 0.0553], ["O", 0.6213, 0.9836, 0.2012], ["Zr", 0.8168, 0.1904, 0.7607], ["Zr", 0.47, 0.5985, 0.0914], ["O", 0.0073, 0.0656, 0.417], ["N", 0.2122, 0.1902, 0.9224], ["Al", 0.9533, 0.9108, 0.8578], ["N", 0.2564, 0.0551, 0.3411], ["Zr", 0.3086, 0.5677, 0.7481], ["O", 0.3428, 0.7205, 0.1128], ["O", 0.0478, 0.2599, 0.3302], ["O", 0.2407, 0.7197, 0.3606], ["O", 0.1553, 0.366, 0.0704], ["O", 0.1718, 0.8686, 0.5389], ["Zr", 0.8704, 0.9357, 0.3746], ["Al", 0.9242, 0.2108, 0.4315], ["Zr", 0.5819, 0.2979, 0.9713], ["Al", 0.1026, 0.0923, 0.2869], ["O", 0.7877, 0.8632, 0.0316], ["Al", 0.7112, 0.564, 0.9043], ["O", 0.0826, 0.508, 0.258], ["Zr", 0.5963, 0.8216, 0.315], ["O", 0.01, 0.781, 0.9334], ["O", 0.0753, 0.9696, 0.7572], ["O", 0.5198, 0.7262, 0.4603], ["Zr", 0.5975, 0.067, 0.5036], ["Al", 0.9582, 0.5573, 0.5414], ["O", 0.8726, 0.7896, 0.7686], ["N", 0.2015, 0.1807, 0.6023], ["Zr", 0.4356, 0.0575, 0.2126], ["N", 0.021, 0.9944, 0.9856], ["O", 0.9941, 0.6719, 0.4204]]}, "run_times": ["r²SCAN and HSE06 on the channel's crystal in our DFT code (4 atoms): 11 s on 16 vCPUs (Intel Xeon).", "melt, quench and vibrations of the glass with PET-MAD, 6 runs (111 atoms): 1,572 to 2,628 s each on 4 vCPUs (AMD EPYC).", "r²SCAN relaxation of the glass in our DFT code, 6 runs (111 atoms): 192 to 548 s each on 16 vCPUs (Intel Xeon).", "levels of the glass in our DFT code, once with HSE06 and twice with dielectric-dependent PBE0, 6 runs (111 atoms): 330 to 561 s each on 16 vCPUs (Intel Xeon).", "melt and quench of the insulator on the channel with PET-MAD, 10 runs (295 atoms): 1,022 to 1,912 s each on 16 vCPUs (AMD EPYC).", "r²SCAN relaxation of the stack in our DFT code, 10 runs (385 atoms): 374 to 1,370 s each on 16 vCPUs (AMD EPYC, Intel Xeon)."]}